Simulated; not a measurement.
{"formula": "K2BrCl8", "space_group": "P-1", "property": "effective masses", "method": {"name": "r²SCAN+rVV10 without spin–orbit coupling or phonons, as the bare bands' conductivity masses, averaged over each edge's carriers at 300 K", "program": "The DFT code and BoltzTraP2 26.3.1"}, "notes": ["A carrier's mass is the harmonic mean over directions.", "The distance to the next band is the least at one k-point, among the states within 0.1 eV of the edge.", "The moments are held in their order, which a real crystal may have lost at 300 K. Another order, even of nearly the same energy, can halve or double a heavy mass.", "The remaining notes are on the crystal's structure and ground state.", "DFT overbinds the Cl₃⁻ ion. In our test of the free ion, Cl⁻ and Cl₂ bind by 1.07 eV in CCSD(T), but by 1.50 in r²SCAN and 1.29 in HSE06. So a crystal that holds it can seem more stable than it is, by about that difference for each ion. In our tests on three salts of Br₃⁻ and I₃⁻, which are measured from the solid halogens, r²SCAN and HSE06 differed by under 0.1 eV, against 0.6 to 0.7 for those of F₃⁻.", "r²SCAN+rVV10 can choose the wrong magnetic order, or give one to a crystal that really has none."], "caution": "Some of these results are doubtful; see the notes after them.", "values": {"electron_mass_mₑ": 5.7, "electron_masses_by_direction_mₑ": {"at 2° from a": 2.3, "at 17° from the normal to the ab plane": 20, "at 17° from b": 30}, "electron_density_of_states_mass_mₑ": 5.5, "effective_density_of_conduction_states_at_300_K_per_cm3": 3.2e+20, "distance_to_the_next_conduction_band_of_its_spin_eV": 2.03, "hole_mass_mₑ": 4.3, "hole_masses_by_direction_mₑ": {"at 10° from a": 2.0, "at 10° from [1−11]": 5.8, "at 5° from [011]": 27}, "hole_density_of_states_mass_mₑ": 5.6, "effective_density_of_valence_states_at_300_K_per_cm3": 3.3e+20, "distance_to_the_next_valence_band_of_its_spin_eV": 0.01}, "structure": {"cell": {"a": 4.867, "b": 7.755, "c": 8.712, "alpha": 81.84, "beta": 96.24, "gamma": 83.79}, "sites": [["K", "2i", 0.2235, 0.7449, 0.6185], ["Br", "1a", 0, 0, 0], ["Cl", "2i", -0.0545, 0.6492, 0.2923], ["Cl", "2i", 0.3392, 0.1387, 0.6029], ["Cl", "2i", 0.2112, 0.4506, 0.197], ["Cl", "2i", 0.3708, 0.798, 0.9663]], "relaxed_in": "r²SCAN+rVV10", "starting_structure": "a calculated one from the Alexandria database"}, "ground_state": {"method": "r²SCAN+rVV10", "program": "dft", "energy_above_hull_meV_per_atom": 95, "magnetic_order": "antiferromagnetic", "kind_of_order_is_decided_in_this_method": false}, "notes_on_the_results": {"notes": ["The gap of these bands, 0.22 eV, is well under HSE06's, 0.91, so their edges may be other states than the real ones, or have other shapes.", "The magnetic cell is twice as large as the crystal's primitive cell. That folds the bands, so the next band can be the same one, brought from another wavevector.", "The remaining notes are on the crystal's structure and ground state.", "The crystal's relaxation moved far from the starting structure.", "Started from a learned potential's guess instead, DFT relaxes the crystal into another form, with space group P-1 and 27.86 Å³ per atom, which is 8 meV per atom lower.", "Another structure of this formula, one from Alexandria in space group P-1 too but with its atoms arranged differently, lies 17 meV per atom below the crystal.", "In r²SCAN+rVV10, a gap as narrow as this crystal's is often half the real one, or less."], "on_the_method": {"known_error": "We have no test on magnets or on bands as narrow as its electrons' and holes', whose masses depend strongly on the functional, and whose real carriers often hop as small polarons."}}, "run_times": {"this_property": ["r²SCAN+rVV10 single point with band energies, 6 runs (22 atoms, 150 k-points, spin-polarised): from 19 s (bands at 1 k-point) to 91 s (bands at 264 k-points) on 16 vCPUs, summing to 4.8 min.", "BoltzTraP2, band interpolation and Boltzmann transport (22 atoms, 14 bands, 550 irreducible k-points): 6 s on 4 vCPUs (AMD EPYC).", "Together these used 77 vCPU-minutes."]}}